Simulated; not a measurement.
{"formula": "Ta2FeNi9", "space_group": "P4/mmm", "property": "plasma frequency and Fermi velocity", "method": {"name": "r²SCAN", "program": "The DFT code and BoltzTraP2 26.3.1", "known_error": "In our tests on 28 metals, its plasma frequencies missed the measured ones by 13% in the median and were mostly too high, most of all in the magnets Fe and FeSn, at 1.7 and 2.6 times the measured."}, "notes": ["BoltzTraP2 interpolated the bands from 355 irreducible k-points. The sums over the Fermi surface are at 300 K, without spin–orbit coupling. The plasma frequency is Drude's, unscreened. All electrons are taken to have one mean free path λ, which isn't calculated. Correlations that make electrons heavier are left out.", "These are the figures of the magnetic order that is given, and can change much with that order.", "The remaining notes are on the crystal's structure and ground state.", "r²SCAN puts the magnetic metals Cr, Fe and Co too low in energy beside many of their compounds, so one that has been made can seem unstable, most of all where that element is among its competing phases.", "r²SCAN can give a metal moments that are too large, or that the real one lacks, and can choose the wrong order."], "values": {"plasma_frequency_eV": 2.51, "rms_fermi_velocity_1e5_m_per_s": 2.01, "resistivity_times_mean_free_path_1e-16_ohm_m2": 18.6, "lowest_plasma_frequency_eV": 1.96, "highest_plasma_frequency_eV": 2.74, "resistivity_times_mean_free_path_along_best_axis_1e-16_ohm_m2": 15.3, "resistivity_times_mean_free_path_along_worst_axis_1e-16_ohm_m2": 33.0, "spin_polarisation_of_current_percent": -3}, "structure": {"cell": {"a": 3.607, "c": 10.757}, "sites": [["Ta", "2g", 0, 0, 0.3256], ["Fe", "1a", 0, 0, 0], ["Ni", "1c", 0.5, 0.5, 0], ["Ni", "2e", 0, 0.5, 0.5], ["Ni", "2h", 0.5, 0.5, 0.3328], ["Ni", "4i", 0, 0.5, 0.1617]], "relaxed_in": "r²SCAN", "starting_structure": "a calculated one from the Alexandria database"}, "ground_state": {"method": "r²SCAN", "program": "dft", "energy_above_hull_meV_per_atom": 70, "magnetic_order": "ferromagnetic"}, "notes_on_the_results": {"notes": ["The plasma frequency is 2.74 eV in the ab plane and 1.96 along c, with a root mean square of 2.51.", "The resistivity times λ is 15.3 × 10⁻¹⁶ Ω m² in the ab plane and 33.0 along c, with a harmonic mean of 18.6.", "The mean plasma frequency is 1.75 eV for the majority spin and 1.80 eV for the minority spin, which add in squares. In these sums the two spins have 0.27 and 0.43 states per eV and atom, with root-mean-square velocities of 2.26 and 1.83 × 10⁵ m/s. With one relaxation time, the current's spin polarisation is 3%, in favour of the minority spin."]}, "run_times": {"this_property": ["r²SCAN single point with band energies, 5 runs (12 atoms, 784 k-points, spin-polarised): from 19 s (bands at 355 k-points) to 46 s (bands at 320 k-points) on 16 vCPUs, summing to 2.5 min.", "BoltzTraP2, band interpolation and Boltzmann transport, 3 runs (12 atoms): from 7 s (19 bands, 60 irreducible k-points) to 9 s (20 bands, 355 irreducible k-points) on 4 vCPUs (AMD EPYC), summing to 25 s.", "Together these used 42 vCPU-minutes."]}}